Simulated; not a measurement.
{"formula": "Rb2Cr2TiSe6", "space_group": "C2/m", "property": "magnetocrystalline anisotropy and orbital moments", "method": {"name": "r²SCAN with spin–orbit coupling, in the projected form, by second variation", "program": "dft", "known_error": "On insulators with first-row d³ or high-spin d⁵ ions in our tests, it missed the measured anisotropy by up to 0.35 meV per magnetic atom. On eight of those in the DFT code, second variation missed by up to 0.13 meV, which was half of that crystal's measured value, and gave the wrong sign for one with a tiny anisotropy. r²SCAN has no unique form for spins that can tilt. On 60 random magnets with small cells, in the DFT code but with older PAW data and coarser k-meshes, the spin–orbit part in its multicollinear form, which we trust less, differed from the projected form's by a median of 21%, and had the other sign for 6. In the projected form, second variation came within 10% of self-consistent runs for 56 of the 58 of those that had both."}, "notes": ["These values belong to the calculated collinear order, which may well not be the real one, and another order would have others.", "The anisotropy is for 0 K, and includes the dipolar energy. We haven't tested the orbital moments against measurements.", "An element's sites are numbered as they come in the structure.", "The remaining notes are on the crystal's structure and ground state.", "Without a U, the gap in r²SCAN+rVV10 of a compound with moments on an open d shell can be several times too narrow.", "r²SCAN+rVV10 can choose the wrong magnetic order, or give one to a crystal that really has none."], "caution": "Some of these results are doubtful; see the notes after them.", "structure": {"cell": {"a": 6.401, "b": 11.102, "c": 8.275, "beta": 104.8}, "sites": [["Rb", "4g", 0, 0.1656, 0], ["Cr", "4h", 0, 0.3325, 0.5], ["Ti", "2c", 0, 0, 0.5], ["Se", "4i", 0.2802, 0, 0.3234], ["Se", "8j", 0.2275, 0.1663, 0.6764]], "relaxed_in": "r²SCAN+rVV10", "starting_structure": "a calculated one from the Alexandria database"}, "values": {"anisotropy_constant_MJ_per_m3": 0.011, "anisotropy_energy_meV_per_magnetic_atom": 0.0098, "easy_axis": "[1 0 −0.18]", "hard_axis": "[0.60 0 1]", "direction_is_clear_of_the_known_error": false, "spin_magnetisation_T": 0.25, "orbital_moments_μB": {"spins along [1 0 −0.18]": {"Se1": 0.004, "Se2": 0.002}, "spins along b": {"Se1": 0.002, "Se2": 0.003}}}, "ground_state": {"method": "r²SCAN+rVV10", "program": "dft", "energy_above_hull_meV_per_atom": 14, "magnetic_order": "ferromagnetic", "kind_of_order_is_decided_in_this_method": false}, "notes_on_the_results": {"notes": ["Spin–orbit coupling is added to the collinear state by second variation. In r²SCAN the spin moments within atomic spheres are Cr 2.90, Ti 0.08, Se1 −0.06, Se2 −0.06 μB. Without spin–orbit coupling, and on a rough k-mesh, the gap is about 0.8 eV.", "The easiest direction comes out as [1 0 −0.18]. Spins along b cost 0.0098 meV per magnetic atom more, and along [0.60 0 1], the hardest, 0.0162. The barrier between the first two is K = 0.0111 MJ/m³, to within about 0.0006 from the k-points and their smearing. K is less than semilocal functionals usually miss by in an insulator, so which direction is easier isn't settled.", "In meV per magnetic atom, the energy along b less that along [1 0 −0.18] is made of +0.0104 from spin–orbit coupling in second variation and −0.0006 from the dipolar fields between the atoms (without a sample's shape). Half the change in each element's spin–orbit energy is Rb +0.0005, Cr +0.0013, Ti −0.0002, Se +0.0087. That splits what two elements cause together equally between them, and would add up to the first part if second order were exact.", "Orbital moments are means over a site's atoms, projected on orthogonalised (Löwdin) atomic orbitals, in second variation, and positive where parallel to the atom's spin.", "The anisotropy field 2|K|/M would be 0.113 T and the hardness 0.48, but no field, magnetic hardness or energy product is given as a value, since K's sign isn't settled.", "The dipolar part is summed over the spin density of the run without spin–orbit coupling. It leaves out each atom's field on itself, taking an atom to be all the points that lie nearest to it.", "In its projected form, r²SCAN sees the spin density only along the direction that is being tested, so a tilt of the spins away from that direction has no exchange field.", "The finest k-mesh has 600 points, with a smearing of 0.05 eV. The directions are compared by their free energies at that smearing. The PAW data and the cutoff, of 528 eV, are the defaults of the DFT code.", "The remaining notes are on the crystal's structure and ground state.", "The magnetic order is undecided, since the lowest states are too close to rank with confidence."]}, "run_times": {"this_property": ["r²SCAN single point (11 atoms, 75 k-points, spin-polarised): 37 s on 4 vCPUs (Intel Xeon).", "NumPy and SciPy, dipolar sum over the spin density: 13 s on 4 vCPUs (Intel Xeon).", "r²SCAN single point with force-theorem magnetic anisotropy, continued from the converged state (11 atoms, 75 k-points, 600-point k-mesh for the non-self-consistent bands, spin-polarised): 6.7 min on 4 vCPUs (Intel Xeon).", "Together these used 30 vCPU-minutes."]}}